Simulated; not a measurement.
{"formula": "Cs2Ce2ZrSe6", "space_group": "C2/m", "property": "effective masses", "method": {"name": "r²SCAN+rVV10 without spin–orbit coupling or phonons, as the bare bands' conductivity masses, averaged over each edge's carriers at 300 K", "program": "The DFT code and BoltzTraP2 26.3.1", "known_error": "We have no test on magnets or on bands as narrow as its holes', whose masses depend strongly on the functional, and whose real carriers often hop as small polarons."}, "notes": ["A carrier's mass is the harmonic mean over directions.", "The distance to the next band is the least at one k-point, among the states within 0.1 eV of the edge.", "The moments are held in their order, which a real crystal may have lost at 300 K. Another order, even of nearly the same energy, can halve or double a heavy mass.", "Values are capped at 50 mₑ. A heavier mass is only rough, and the interpolation's noise can make it far too light.", "Coordinates of k are in the reciprocal axes of the conventional cell.", "The remaining notes are on the crystal's structure and ground state.", "r²SCAN leaves the 4f electron of trivalent Ce at the Fermi level, which can make an insulator a metal. A partly filled 4f shell has several states in r²SCAN, and a calculation can end in one that is up to 0.1 eV per atom above the lowest.", "Beside the open 4f shell of trivalent Ce, Eu or Yb, the gap in r²SCAN+rVV10 usually opens at the 4f levels, and was 4 to 8 times too narrow in our tests on five oxides.", "r²SCAN+rVV10 can choose the wrong magnetic order, or give one to a crystal that really has none."], "caution": "Some of these results are doubtful; see the notes after them.", "structure": {"cell": {"a": 7.322, "b": 12.558, "c": 8.8, "beta": 106.72}, "sites": [["Cs", "4g", 0, 0.1723, 0], ["Ce", "4h", 0, 0.3334, 0.5], ["Zr", "2c", 0, 0, 0.5], ["Se", "4i", 0.2425, 0, 0.316], ["Se", "8j", 0.219, 0.1536, 0.6852]], "relaxed_in": "r²SCAN+rVV10", "starting_structure": "a calculated one from the Alexandria database"}, "values": {"electron_mass_mₑ": 1.1, "electron_masses_by_direction_mₑ": {"along b": 0.74, "at 19° from [101]": 1.1, "at 8° from [10−1]": 2.3}, "electron_density_of_states_mass_mₑ": 1.1, "effective_density_of_conduction_states_at_300_K_per_cm3": 3e+19, "conduction_bottom_at": "zone-boundary point k = (0, 1, 0)", "distance_to_the_next_conduction_band_of_its_spin_eV": 0.18, "hole_mass_mₑ": "over 50", "hole_masses_by_direction_mₑ": {"along b": "over 50", "at 17° from a": "over 50", "at 17° from the normal to the ab plane": "over 50"}, "hole_density_of_states_mass_mₑ": 32, "effective_density_of_valence_states_at_300_K_per_cm3": 4.5e+21, "valence_top_at": "zone-boundary point k = (0, 1, 0)", "distance_to_the_next_valence_band_of_its_spin_eV": 1.47}, "ground_state": {"method": "r²SCAN+rVV10", "program": "dft", "energy_above_hull_meV_per_atom": 27, "magnetic_order": "antiferromagnetic", "kind_of_order_is_decided_in_this_method": false}, "notes_on_the_results": {"notes": ["Holes, whose edge lies at the zone-boundary point k = (0, 1, 0): 1600 mₑ along b, 1700 at 17° from a and 2900 at 17° from the normal to the ab plane, with a harmonic mean of 1900. Their density-of-states mass, with all bands and valleys, is 31.8 mₑ. At the edge's own wavevector, the next band of its spin lies 1.62 eV lower. Among the states within 0.1 eV of the edge, that vertical distance falls to about 1.47 eV.", "HSE06 puts the valence top at Γ, so the holes' masses may differ from these.", "The gap of these bands, 0.60 eV, is well under HSE06's, 2.52, so their edges may be other states than the real ones, or have other shapes.", "The conduction band may be cerium's 4f, which r²SCAN misplaces.", "The remaining notes are on the crystal's structure and ground state.", "The magnetic order is undecided, since the lowest states are too close to rank with confidence.", "The gap depends on the order: in r²SCAN+rVV10 and on the same k-points, another state, with a net moment of 2.0 μB per formula unit, has a gap that is 0.09 eV narrower."]}, "run_times": {"this_property": ["r²SCAN+rVV10 single point with band energies, 5 runs (11 atoms, 100 k-points, spin-polarised): from 1.9 min (bands at 111 k-points) to 6.4 min (bands at 320 k-points) on 16 vCPUs (Intel Xeon), summing to 19 min.", "BoltzTraP2, band interpolation and Boltzmann transport (11 atoms, 8 bands, 345 irreducible k-points): 10 s on 4 vCPUs (Intel Xeon).", "Together these used 5.1 vCPU-hours."]}}